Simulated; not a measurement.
{"formula": "CsSnI3", "space_group": "Pnma", "property": "relaxed structure and ground state", "method": {"name": "optB88-vdW", "program": "VASP 6.6.1", "in_general": "The crystal is relaxed with density functional theory in VASP, a plane-wave PAW code, using optB88-vdW, a nonlocal van der Waals functional, with spin. DFT starts from a learned potential's guess (PET-MAD or PET-OMat) where that lies near the starting structure, and from the starting structure too where the guess goes far. A few collinear magnetic orders are tried wherever a moment survives, and the relaxation keeps the starting symmetry unless such an order lowers it. All this is at 0 K, for perfectly ordered crystals, without zero-point energy, spin–orbit coupling or a Hubbard U. VASP gives the energies, forces and stresses, and our own optimiser moves the atoms and the cell, with the stress corrected for the finite cutoff.", "caveats": ["Spin–orbit coupling, which is left out, may narrow this gap. In our tests on 207 iodides, pooled over methods from PBE and r²SCAN to hybrids and G₀W₀, it took 0.2 eV off the gap in the median, and up to 0.5.", "Two forms have this group. This is the yellow one, and the black perovskite is calculated apart."]}, "structure": {"cell": {"a": 10.451, "b": 4.753, "c": 17.731}, "sites": [["Cs", "4c", 0.0844, 0.25, 0.1704], ["Sn", "4c", 0.3417, 0.25, 0.9385], ["I", "4c", 0.2019, 0.25, 0.7884], ["I", "4c", 0.3373, 0.25, 0.5007], ["I", "4c", 0.467, 0.25, 0.1163]], "relaxed_in": "optB88-vdW", "starting_structure": "a measured one from the Crystallography Open Database", "before_relaxation": {"space_group": "Pnma", "cell": {"a": 10.349, "b": 4.763, "c": 17.684}, "sites": [["Cs", "4c", 0.0862, 0.25, 0.1696], ["Sn", "4c", 0.343, 0.25, 0.937], ["I", "4c", 0.204, 0.25, 0.7913], ["I", "4c", 0.3334, 0.25, 0.4993], ["I", "4c", 0.4694, 0.25, 0.1182]]}}, "values": {"volume_Å3_per_atom": 44.04, "density_g_per_cm3": 4.77, "formation_energy_eV_per_atom": -1.028, "band_gap_eV": 2.04, "least_direct_gap_eV": 2.11, "magnetic_order": "none"}, "measured": ["Measured at 300 K: a = 10.349 Å, b = 4.763 Å and c = 17.684 Å (Chung et al., Journal of the American Chemical Society, 2012; COD 4117956). The relaxed volume is 1.0% larger. In the measured cell, the relaxed fractional coordinates put every atom within 0.06 Å of its measured place."], "notes_on_the_results": {"notes": ["Relaxed CsSnI₃: space group Pnma, 20 atoms in the primitive cell, 44.04 Å³ per atom, 4.77 g/cm³", "Neighbours: Cs has 9 I at 3.87 to 4.11 Å. Sn has 6 I at 3.04 to 3.41 Å [SnI₆ octahedron, uneven bonds, angles 85 to 95°]. I1 has 1 Sn at 3.04 Å and 4 Cs (2 at 3.87 and 2 at 3.89 Å). I2 has 2 Sn at 3.22 Å (95° apart) and 3 Cs (2 at 3.92 and 1 at 3.98 Å). I3 has 3 Sn (2 at 3.25 and 1 at 3.41 Å) and 2 Cs at 3.97 and 4.11 Å.", "Formation energy: −1.028 eV per atom, from bcc Cs (space group Im-3m), grey Sn (space group Fd-3m) and solid I₂ (space group Cmce).", "Magnetism: no moments survive from a start with parallel spins.", "Band gap (optB88-vdW): 2.04 eV, indirect, from a point near k = (0, 0.17, 0) to the zone-boundary point k = (0.5, 0, 0.5). The least direct gap is 2.11 eV, at a point near k = (0.41, 0, 0). Spin–orbit coupling, which is left out, may narrow this gap. In our tests on 207 iodides, pooled over methods from PBE and r²SCAN to hybrids and G₀W₀, it took 0.2 eV off the gap in the median, and up to 0.5. Here k is in the reciprocal axes of the conventional cell."]}, "run_times": {"this_calculation": ["VASP, optB88-vdW single point (20 atoms, 6 k-points, spin-polarised, light settings): 1.7 min on 32 vCPUs (AMD EPYC).", "The learned potential PET-OMat, finite-difference Hessian to precondition DFT's relaxation, 2 runs (20 atoms): 9 to 13 s each on 4 vCPUs (Intel Xeon).", "VASP, optB88-vdW relaxation, 2 runs (20 atoms): 5.5 min (6 k-points, 5 steps) and 7.9 min (30 k-points, 3 steps) on 32 vCPUs (AMD EPYC).", "VASP, optB88-vdW single point with band energies (20 atoms, 12 k-points, bands at 65 k-points): 8.7 min on 32 vCPUs (AMD EPYC).", "Together these used 13 vCPU-hours."]}}